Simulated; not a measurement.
{"material": "P2₁/m MoTe₂(001) on Fm-3m NbC(100)", "family": "joints between two conductors", "design": {"substrate": "NbC", "film": "MoTe2 P2_1/m", "fit": 1}, "method": "One abrupt interface between two stoichiometric slabs in vacuum, at 0 K, with the film strained to the substrate. Indices are on the axes of each space group's standard setting. Each crystal was relaxed beforehand in r²SCAN+rVV10 in VASP. The learned potential PET-MAD ranked its faces and endings, and with D3 chose the arrangement, and but for magnetic metals and some other magnets set the film's thinning and inner displacements and each slab's far face, which DFT holds as they are. r²SCAN+rVV10 in our DFT code (PAW, 480 eV, dipole correction) relaxed up to 6 Å on each side of the interface, and the same atoms of each slab alone, for up to three pairs of endings. The values are those of the pair with the highest work of separation less the cost of its two cuts, which is the potential's less what the bare slabs gain in DFT.", "check_against_measurements": {"summary": "The works were compared with published values for 30 pairs. The 6 pairs of solid elements, whose values rest on estimated surface energies, were 0.27 J/m² off (root mean square), but the 24 of a metal on a carbide, nitride or boride, mostly measured as liquid drops and then raised by 28% (the median by which the solid metals' calculated surface energies exceed their liquids' measured surface tensions), were 1.3 J/m² too high on average, and their differences hardly beat predicting none (1.15 against 1.26 J/m²). The work functions of 41 faces, nearly all of elements, were 0.31 eV off, and 0.11 eV too low on average. Works between other compounds, and the distance, are unchecked. About a fifth of the library was added after this comparison: most of its magnets, ordered alloys and semimetals, every crystal of over 24 atoms, and those with Pr, Nd or a noble gas.", "properties": {"work of separation": {"bar": "missed, with an error in a change of 1.18 J/m², against a bar of 0.45 and 1.44 for predicting no change", "least_change_taken_as_resolved": "1.45 J/m²"}, "contact potential": {"bar": "missed, with an error in a change of 0.41 eV, against a bar of 0.30 and 0.82 for predicting no change", "least_change_taken_as_resolved": "0.45 eV"}}}, "warnings": ["Nothing tests how far the two crystals would react in time, or whether this interface could be grown. Other faces, endings or oxygen contents can give very different values."], "caution": "Some of these results are doubtful; see the notes after them.", "substrate": {"formula": "NbC", "space_group": "Fm-3m", "lattice_lengths_A": [4.475, 4.475, 4.475], "face": "(100)", "cells_in_the_ending": 1, "outer_planes_before_relaxing": "NbC, NbC at 2.2 Å", "on_the_relaxed_bare_face": "each element's outermost atom lies at a depth of 0.0 Å for C and 0.2 Å for Nb", "bare_work_function_eV": 3.66}, "film": {"formula": "MoTe2", "space_group": "P2_1/m", "lattice_lengths_A": [6.331, 3.497, 14.167], "face": "(001)", "cells_in_the_ending": 1, "outer_planes_before_relaxing": "Te, Te at 0.6 Å, Mo₂ at 2.1 Å", "on_the_relaxed_bare_face": "each element's outermost atom lies at a depth of 0.0 Å for Te and 1.9 Å for Mo", "note": "The lattice lengths are the unstrained crystal's, and the bare levels the strained film's.", "bare_work_function_eV": 4.71}, "fit": "4 cells of MoTe₂(001) on 9 of NbC(100), with [010] along [01-3], in 90.1 Å² and 156 atoms; the film is strained by +3.7% and −1.9% in the plane and −1.2% along its normal", "values": {"work_of_separation_J_per_m2": 0.88, "shortest_distance_across_A": 2.9, "contact_potential_eV": 1.05}, "standard_errors": {"contact_potential_eV": 0.02, "shortest_distance_across_A": 0.01}, "definitions": {"work_of_separation_J_per_m2": "The energy to part the interface into two relaxed slabs, with the film still strained.", "shortest_distance_across_A": "The shortest distance between an atom of the substrate and one of the film.", "contact_potential_eV": "The film's work function less the substrate's, on the bare faces that join.", "standard_errors": "Rough allowances for tied endings, a field in a slab, charge in r²SCAN's bands or a semimetal's gap on the k-mesh. They aren't statistical, and leave out the method's own error."}, "search": ["the learned potential PET-MAD, with D3's dispersion, relaxed 32 placings of 2 pairs of endings, and has a work of separation of 0.86 J/m² for this one", "NbC ends, before relaxing and in one cell of its face, in NbC, NbC at 2.2 Å", "MoTe₂ ends, before relaxing and in one cell of its face, in Te, Te at 0.6 Å, Mo₂ at 2.1 Å"], "other_endings": ["in the same DFT with MoTe₂ ending in another arrangement of the same planes, which ranks 0.01 J/m² behind: contact potential +1.08 eV and work of separation 0.88 J/m², with a bare work function of 4.75 eV for MoTe₂ and Te–Nb nearest across (its joined cell's furthest atom, of Mo, moved 0.31 Å)", "another pair of endings ties with the first, in this ranking or in the potential's alone, so its values could have come first"], "bonding": "shortest distance across 2.90 Å (Te–Nb, the film's atom first); contacts within 1.17 times their covalent radii and 0.7 Å of both atoms' shortest: Te–Nb 7.8 per nm² at 2.90–3.43 Å", "structure": {"cell_A": [[3.164, 6.329, 0.0], [-12.657, 3.164, 0.0], [0.0, 0.0, 38.4]], "symbols": "Nb C Nb C Nb C Nb C Nb C Nb C Nb C Nb C Nb C Nb C Nb C Nb C Nb C Nb C Nb C Nb C Nb C Nb C Nb C Nb C Nb C Nb C Nb C Nb C Nb C Nb C Nb C Nb C Nb C Nb C Nb C Nb C Nb C Nb C Nb C Nb C Nb C Nb C Nb C Nb C Nb C Nb C Nb C Nb C Nb C Nb C Nb C Nb C Nb C Nb C Nb C Nb C Nb C Nb C Te Te Mo Mo Te Te Te Te Mo Mo Te Te Te Te Mo Mo Te Te Te Te Mo Mo Te Te Te Te Mo Mo Te Te Te Te Mo Mo Te Te Te Te Mo Mo Te Te Te Te Mo Mo Te Te", "substrate_atoms": 108, "positions_from_the_learned_potential_A": [[-7.91, 4.75, 6.94], [-9.49, 3.16, 6.72], [-9.49, 3.16, 9.06], [-7.91, 4.75, 9.0], [-7.91, 4.75, 11.25], [-9.49, 3.16, 11.25], [-9.49, 3.16, 13.57], [-7.91, 4.75, 13.49], [-7.92, 4.76, 15.74], [-9.5, 3.16, 15.77], [-9.52, 3.15, 17.86], [-7.91, 4.74, 18.05], [-7.91, 7.91, 6.94], [-9.49, 6.33, 6.72], [-9.49, 6.33, 9.06], [-7.91, 7.91, 9.0], [-7.91, 7.91, 11.25], [-9.49, 6.33, 11.25], [-9.49, 6.33, 13.54], [-7.91, 7.91, 13.48], [-7.91, 7.89, 15.71], [-9.48, 6.33, 15.75], [-9.48, 6.34, 17.87], [-7.91, 7.9, 17.99], [-4.74, 4.75, 6.94], [-6.32, 3.16, 6.72], [-6.33, 3.16, 9.06], [-4.74, 4.75, 9.0], [-4.75, 4.75, 11.25], [-6.33, 3.16, 11.25], [-6.33, 3.17, 13.57], [-4.75, 4.74, 13.49], [-4.73, 4.74, 15.74], [-6.34, 3.17, 15.79], [-6.36, 3.18, 17.89], [-4.74, 4.75, 18.05], [-4.74, 7.91, 6.94], [-6.32, 6.33, 6.72], [-6.33, 6.33, 9.06], [-4.74, 7.91, 9.0], [-4.75, 7.91, 11.25], [-6.33, 6.33, 11.25], [-6.32, 6.33, 13.57], [-4.74, 7.91, 13.49], [-4.74, 7.91, 15.74], [-6.32, 6.32, 15.79], [-6.29, 6.32, 17.89], [-4.75, 7.91, 18.07], [-1.58, 4.75, 6.94], [-3.16, 3.16, 6.72], [-3.16, 3.16, 9.06], [-1.58, 4.75, 9.0], [-1.58, 4.75, 11.25], [-3.16, 3.16, 11.25], [-3.16, 3.17, 13.55], [-1.58, 4.75, 13.48], [-1.6, 4.72, 15.72], [-3.17, 3.16, 15.76], [-3.18, 3.16, 17.88], [-1.56, 4.73, 18.0], [-4.74, 1.58, 6.94], [-3.16, 6.33, 6.72], [-3.16, 6.33, 9.06], [-4.74, 1.58, 9.0], [-4.75, 1.58, 11.25], [-3.16, 6.33, 11.25], [-3.17, 6.33, 13.56], [-4.75, 1.58, 13.48], [-4.75, 1.61, 15.71], [-3.15, 6.33, 15.76], [-3.14, 6.34, 17.86], [-4.74, 1.59, 17.99], [-11.07, 4.75, 6.94], [-12.65, 3.16, 6.72], [-12.66, 3.16, 9.06], [-11.07, 4.75, 9.0], [-11.08, 4.75, 11.25], [-12.66, 3.16, 11.25], [-12.65, 3.17, 13.57], [-11.07, 4.74, 13.48], [-11.06, 4.77, 15.72], [0.0, 0.0, 15.77], [-0.02, 0.01, 17.83], [-11.09, 4.75, 18.02], [1.59, 4.75, 6.94], [0.0, 3.16, 6.72], [0.0, 3.16, 9.06], [1.58, 4.75, 9.0], [1.58, 4.75, 11.25], [0.0, 3.16, 11.25], [-0.0, 3.17, 13.56], [1.58, 4.75, 13.48], [1.59, 4.71, 15.72], [0.0, 3.16, 15.77], [0.0, 3.16, 17.9], [1.59, 4.75, 18.04], [-1.58, 1.58, 6.94], [0.0, 6.33, 6.72], [0.0, 6.33, 9.06], [-1.58, 1.58, 9.0], [-1.58, 1.58, 11.25], [0.0, 6.33, 11.25], [0.0, 6.33, 13.57], [-1.58, 1.58, 13.48], [-1.58, 1.62, 15.72], [0.01, 6.32, 15.77], [0.03, 6.31, 17.82], [-1.59, 1.57, 18.04], [-6.91, 5.0, 31.68], [-8.9, 8.18, 31.11], [-5.51, 6.29, 29.75], [-8.3, 5.89, 29.55], [-4.91, 3.99, 28.22], [-6.9, 7.18, 27.62], [-3.57, 5.31, 24.84], [-7.1, 5.31, 24.3], [-4.94, 4.12, 22.86], [-7.78, 7.47, 22.73], [-5.64, 6.31, 21.29], [-9.19, 6.33, 20.77], [-1.37, 1.84, 31.68], [-3.36, 5.02, 31.11], [0.02, 3.12, 29.75], [-2.76, 2.72, 29.55], [-12.03, 3.99, 28.22], [-1.37, 4.01, 27.62], [-10.71, 5.31, 24.83], [-1.63, 2.15, 24.15], [-12.06, 4.14, 22.82], [-2.12, 4.53, 22.7], [-0.04, 3.19, 21.22], [-3.49, 3.09, 20.86], [-5.33, 8.17, 31.68], [-10.48, 5.02, 31.11], [-7.1, 3.12, 29.75], [-9.88, 2.72, 29.55], [-3.33, 7.16, 28.22], [-8.49, 4.01, 27.62], [-5.21, 2.17, 24.74], [-5.61, 8.48, 24.2], [-3.5, 7.15, 22.88], [-9.21, 4.52, 22.73], [-7.09, 3.18, 21.34], [-10.56, 3.08, 20.88], [0.21, 5.0, 31.68], [-4.95, 1.85, 31.11], [1.61, 6.29, 29.75], [-1.18, 5.89, 29.55], [-10.45, 7.16, 28.22], [-2.95, 0.85, 27.62], [-9.2, 8.54, 24.73], [-0.03, 5.29, 24.3], [-10.62, 7.13, 22.87], [-3.83, 1.13, 22.7], [1.56, 6.3, 21.38], [-2.13, 6.33, 20.75]], "relaxed_positions_A": [[-7.91, 4.75, 6.94], [-9.49, 3.16, 6.72], [-9.49, 3.16, 9.06], [-7.91, 4.75, 9.0], [-7.91, 4.75, 11.25], [-9.49, 3.16, 11.25], [-9.5, 3.16, 13.52], [-7.91, 4.74, 13.47], [-7.92, 4.76, 15.72], [-9.49, 3.16, 15.74], [-9.53, 3.16, 17.86], [-7.91, 4.74, 17.97], [-7.91, 7.91, 6.94], [-9.49, 6.33, 6.72], [-9.49, 6.33, 9.06], [-7.91, 7.91, 9.0], [-7.91, 7.91, 11.25], [-9.49, 6.33, 11.25], [-9.49, 6.33, 13.51], [-7.91, 7.91, 13.47], [-7.92, 7.9, 15.71], [-9.49, 6.33, 15.72], [-9.48, 6.34, 17.86], [-7.91, 7.91, 17.95], [-4.74, 4.75, 6.94], [-6.32, 3.16, 6.72], [-6.33, 3.16, 9.06], [-4.74, 4.75, 9.0], [-4.75, 4.75, 11.25], [-6.33, 3.16, 11.25], [-6.33, 3.16, 13.51], [-4.75, 4.75, 13.47], [-4.73, 4.74, 15.72], [-6.34, 3.17, 15.77], [-6.37, 3.17, 17.9], [-4.75, 4.75, 17.98], [-4.74, 7.91, 6.94], [-6.32, 6.33, 6.72], [-6.33, 6.33, 9.06], [-4.74, 7.91, 9.0], [-4.75, 7.91, 11.25], [-6.33, 6.33, 11.25], [-6.33, 6.33, 13.52], [-4.75, 7.91, 13.47], [-4.75, 7.91, 15.71], [-6.32, 6.32, 15.76], [-6.28, 6.32, 17.89], [-4.74, 7.91, 17.99], [-1.58, 4.75, 6.94], [-3.16, 3.16, 6.72], [-3.16, 3.16, 9.06], [-1.58, 4.75, 9.0], [-1.58, 4.75, 11.25], [-3.16, 3.16, 11.25], [-3.16, 3.16, 13.51], [-1.58, 4.75, 13.47], [-1.6, 4.74, 15.71], [-3.17, 3.17, 15.73], [-3.19, 3.16, 17.88], [-1.57, 4.74, 17.95], [-4.74, 1.58, 6.94], [-3.16, 6.33, 6.72], [-3.16, 6.33, 9.06], [-4.74, 1.58, 9.0], [-4.75, 1.58, 11.25], [-3.16, 6.33, 11.25], [-3.17, 6.33, 13.52], [-4.75, 1.58, 13.46], [-4.75, 1.6, 15.71], [-3.16, 6.33, 15.73], [-3.13, 6.33, 17.85], [-4.74, 1.59, 17.94], [-11.07, 4.75, 6.94], [-12.65, 3.16, 6.72], [-12.66, 3.16, 9.06], [-11.07, 4.75, 9.0], [-11.08, 4.75, 11.25], [-12.66, 3.16, 11.25], [-12.66, 3.16, 13.52], [-11.08, 4.75, 13.47], [-11.06, 4.76, 15.71], [-0.01, 0.01, 15.75], [-0.02, 0.01, 17.84], [-11.09, 4.75, 17.96], [1.59, 4.75, 6.94], [0.0, 3.16, 6.72], [0.0, 3.16, 9.06], [1.58, 4.75, 9.0], [1.58, 4.75, 11.25], [0.0, 3.16, 11.25], [0.0, 3.16, 13.51], [1.58, 4.75, 13.47], [1.59, 4.71, 15.7], [-0.0, 3.17, 15.75], [-0.0, 3.17, 17.9], [1.58, 4.75, 17.97], [-1.58, 1.58, 6.94], [0.0, 6.33, 6.72], [0.0, 6.33, 9.06], [-1.58, 1.58, 9.0], [-1.58, 1.58, 11.25], [0.0, 6.33, 11.25], [-0.0, 6.33, 13.52], [-1.58, 1.58, 13.47], [-1.59, 1.62, 15.7], [0.01, 6.32, 15.75], [0.03, 6.32, 17.83], [-1.58, 1.58, 17.97], [-6.82, 4.98, 31.61], [-8.81, 8.16, 31.04], [-5.42, 6.26, 29.67], [-8.21, 5.86, 29.47], [-4.82, 3.97, 28.15], [-6.81, 7.15, 27.54], [-3.59, 5.4, 24.77], [-7.12, 5.36, 24.16], [-4.92, 4.19, 22.78], [-7.76, 7.61, 22.64], [-5.65, 6.39, 21.21], [-9.14, 6.37, 20.74], [-1.28, 1.82, 31.61], [-3.27, 4.99, 31.04], [0.12, 3.1, 29.67], [-2.67, 2.7, 29.47], [-11.94, 3.97, 28.15], [-1.27, 3.99, 27.54], [-10.78, 5.38, 24.73], [-1.68, 2.21, 24.04], [-12.11, 4.16, 22.73], [-2.14, 4.63, 22.62], [-0.04, 3.28, 21.17], [-3.48, 3.15, 20.82], [-5.24, 8.14, 31.61], [-10.39, 4.99, 31.04], [-7.0, 3.1, 29.67], [-9.79, 2.7, 29.47], [-3.24, 7.13, 28.15], [-8.39, 3.99, 27.54], [-5.21, 2.22, 24.66], [-5.59, 8.52, 24.14], [-3.48, 7.21, 22.79], [-9.28, 4.54, 22.65], [-7.08, 3.24, 21.25], [-10.58, 3.17, 20.76], [0.3, 4.98, 31.61], [-4.85, 1.83, 31.04], [1.7, 6.26, 29.67], [-1.09, 5.86, 29.47], [-10.36, 7.13, 28.15], [-2.85, 0.82, 27.54], [-9.21, 8.59, 24.68], [-0.04, 5.34, 24.2], [-10.57, 7.21, 22.79], [-3.86, 1.14, 22.61], [1.53, 6.35, 21.24], [-2.15, 6.38, 20.65]], "largest_force_eV_per_A": 0.078}, "notes_on_the_results": {"warnings": ["MoTe₂ has few states at its Fermi level, which its faces, strain or doping can therefore move, and it's calculated without spin–orbit coupling."]}, "run_times": ["structure search with the learned potential PET-MAD and D3 (156 atoms): 213 s on 16 vCPUs (AMD EPYC).", "r²SCAN+rVV10 relaxation of a slab in our DFT code, 5 runs (48 to 156 atoms): 68 to 518 s each on 16 vCPUs (AMD EPYC).", "r²SCAN+rVV10 single point of a slab in our DFT code, 3 runs (108 to 156 atoms): 158 to 531 s each on 60 vCPUs (AMD EPYC, Intel Xeon).", "r²SCAN+rVV10 single point of a slab in our DFT code, 2 runs (48 atoms): 98 to 160 s each on 16 vCPUs (AMD EPYC, Intel Xeon)."]}